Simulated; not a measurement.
{"formula": "LaIrAl4", "space_group": "Pmma", "property": "optical response and colour of a metal", "method": {"name": "r²SCAN", "program": "dft", "known_error": "In our tests on 21 metals, its reflectance near 633 nm missed the measured one by 4 percentage points in the median, but by 19 to 28 in copper, TiN and AuAl₂, and in an earlier test by 38 in VN."}, "notes": ["The spectrum is that of independent particles, without local fields or spin–orbit coupling. The free electrons' damping isn't calculated, but taken as 0.1 eV. The transitions between bands are smeared by 0.1 eV, and their lifetimes, which would smooth peaks and dips, are left out.", "A reflectance is a flat surface's at normal incidence, and the colour is that of its mirror reflection in daylight. They and ε are means over polarisations. The film is free-standing and has that mean ε, and the sunlight is AM1.5G. The sphere is far smaller than the wavelength, and a value for a range is a mean over photon energy.", "r²SCAN misplaces the f levels of La, so the transitions from or to them are unreliable.", "The lowest plasmon is taken as the first energy at which ε₁ rises through zero with an ε₂ under 2, or under 5 if that zero is sharp. The strongest peak of energy loss can lie far higher. Over 8 eV ε₁ often grazes zero, so the plasmon can be many eV wide, and another zero could have counted. Its energy hasn't been tested against measurement."], "values": {"unscreened_plasma_energy_of_free_electrons_eV": 2.29, "least_unscreened_plasma_energy_over_polarisations_eV": 2.21, "polarisation_of_plasmon_and_onset": "none, as they are those of the mean ε", "lowest_plasmon_eV": 14.76, "interband_onset_eV": null, "reflectance_percent": {"450 nm": 56, "550 nm": 57, "633 nm": 57, "650 nm": 58}, "permittivity_at_633_nm": {"ε1": 4.4, "ε2": 29}, "interband_ε2": {"0.5 eV": 11, "0.75 eV": 21, "1 eV": 21, "1.25 eV": 28, "1.5 eV": 33, "2 eV": 29, "3 eV": 17, "5 eV": 10}, "colour_CIELAB": {"L*": 80, "a*": 0, "b*": 1, "C*": 1}, "sunlight_absorbed_by_an_opaque_piece_percent": 44, "daylight_through_a_10_nm_film_percent": 17, "width_of_hyperbolic_range_eV": 0.0, "absorption_of_a_small_sphere_in_water_um2_per_um3": {"400 to 700 nm": 12, "700 to 1350 nm": 2.8}, "mean_interband_ε2_from_800_to_2500_nm": 24}, "structure": {"cell": {"a": 7.788, "b": 4.169, "c": 7.109}, "sites": [["La", "2e", 0.25, 0, 0.3781], ["Ir", "2e", 0.25, 0, 0.8077], ["Al", "2a", 0, 0, 0], ["Al", "2f", 0.25, 0.5, 0.0419], ["Al", "4j", 0.0674, 0.5, 0.7037]], "relaxed_in": "r²SCAN", "starting_structure": "a calculated one from the Open Quantum Materials Database"}, "ground_state": {"method": "r²SCAN", "program": "dft", "energy_above_hull_meV_per_atom": 44, "magnetic_order": "none"}, "notes_on_the_results": {"notes": ["The free electrons' plasma energy is 2.29 eV (2.2 along a, 2.2 along b and 2.4 along c). The mean ε₁ first rises through zero at 0.37 eV, but with an ε₂ of 22 that is too damped to count as a plasmon. The lowest zero that is sharp, or has little loss, is the plasmon at 14.76 eV.", "Up to 8 eV, the mean ε₂ of the transitions between bands has a local peak of 36 at 1.6 eV. It is already over 1 at 0.3 eV, the lowest energy that is looked at, so no onset is given. A clear window, in which it stays under 1 just above the plasmon, is looked for only where the plasmon lies under 5 eV.", "At 633 nm, depending on the polarisation, it reflects 57% along a, 54% along b and 61% along c, a contrast of 7 points.", "The absorption of a small sphere of it in water has no strong, clear peak between 0.5 and 5 eV, but rises to 51 μm² per μm³ by 5 eV. The sphere's plasmon needs ε₁ near −3.5 and a small ε₂.", "From 2.07 eV to 3.08 eV, ε₁ is negative for one polarisation and positive for another, and that is the widest of several such stretches. But to count as hyperbolic it has to be larger in size than ε₂ in both, and no such range is 0.05 eV wide. Within that stretch it comes nearest at 2.72 eV, where ε is −3.3 + 20i along a, 4.0 + 19i along b and −5.5 + 19i along c."]}, "run_times": {"this_property": ["r²SCAN single point with independent-particle optics (12 atoms, 270 k-points, 135-point k-mesh for the optics, 143 bands, k·p interpolation between the k-points): 68 s on 4 vCPUs (AMD EPYC)."]}}